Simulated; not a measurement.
{"formula": "TiVB2", "space_group": "Amm2", "property": "orbital make-up of the electronic states", "method": {"name": "r²SCAN, with Löwdin's projections of the states", "program": "our DFT code", "known_error": "In our tests on 61 crystals, our DFT code and VASP agreed within 0.05 eV on a centre and 1 point on a share nine times in ten, but another choice of orbitals often changes a share by 10 to 60% of itself, and typically moves a centre by 0.1 eV, or by 0.3 for an early metal's d and 0.7 for a metal's p."}, "notes": ["Our DFT code projects the states on free atoms' orbitals, made orthogonal by Löwdin's method, and our own script averages over energy, so counts and shares are approximate.", "A shell's centre is the mean energy of the middle 80% of its filled states, over all its element's atoms, and its marks are the means around their 10% and 90% points. Its count includes its share of the bonds, so a formally empty shell has one too.", "Energies are from the Fermi level, and states are counted down to −17 eV. A shell may have gaps between its marks, so its centre is a mean and needn't be a level. Weight in a distant band can pull a mark far out, and the centre too.", "Densities of states are of both spins, and are converged to about 5%, except beside narrow peaks and in dips. Those at the Fermi level are averaged over about 0.1 eV, so beside a steep edge they take in its tail.", "The rest of the states lies in shells that aren't named, such as most elements' outer s, or in no orbital, as between the atoms. Most metals' empty p shells aren't projected on, so their neighbours' counts and shares take in part of that weight."], "values": {"filled_shells": {"Ti 3d": {"electrons_per_atom": 2.9, "centre_eV": -2.09, "lower_mark_eV": -5.9, "upper_mark_eV": -0.4}, "V 3d": {"electrons_per_atom": 3.9, "centre_eV": -1.88, "lower_mark_eV": -5.1, "upper_mark_eV": -0.4}, "B 2p": {"electrons_per_atom": 2.6, "centre_eV": -3.83, "lower_mark_eV": -8.1, "upper_mark_eV": -1.6}}, "states_at_the_fermi_level_per_eV_per_atom": 0.47, "mean_states_per_eV_per_atom_in_ranges_from_the_fermi_level": {"−1.5 to 0 eV": 0.58, "−0.3 to 0 eV": 0.47, "0 to 0.3 eV": 0.41, "0 to 1.5 eV": 0.35}, "shares_at_the_fermi_level_percent": {"V 3d": 52, "Ti 3d": 38, "B 2p": 7, "the rest": 3}, "states_at_the_fermi_level_per_eV_per_atom_of_its_element": {"Ti 3d": 0.71, "V 3d": 0.98, "B 2p": 0.064}}, "structure": {"cell": {"a": 2.998, "b": 3.134, "c": 8.284}, "sites": [["Ti", "2a", 0, 0, 0], ["V", "2b", 0.5, 0, 0.2926], ["B", "2a", 0, 0, 0.712], ["B", "2b", 0.5, 0, 0.5937]], "relaxed_in": "r²SCAN", "starting_structure": "a calculated one, made by putting other elements into a structure from the Materials Project or the Crystallography Open Database and relaxing it with the learned potential PET-OMat"}, "ground_state": {"method": "r²SCAN", "program": "our DFT code", "energy_above_hull_meV_per_atom": 17, "magnetic_order": "none"}, "notes_on_the_results": {"notes": ["Within 1.5 eV of the Fermi level the density of states, per eV and atom and averaged over about 0.1 eV, is highest (0.96) at −0.95 eV. It stays above half of that from −1.23 to −0.53 eV. Within 1.5 eV of the Fermi level it is lowest (0.21) at +0.65 eV."]}, "run_times": {"this_property": ["Our DFT code, r²SCAN single point with density of states (4 atoms, 12×12×12 k-mesh, 22×22×22 k-mesh for the density of states): 16 s on 16 vCPUs (AMD EPYC)."]}}